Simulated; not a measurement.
{"formula": "Mn17S18", "space_group": "R-3m", "property": "relaxed structure and formation energy", "method": {"name": "r²SCAN", "program": "dft", "known_error": "On magnetic metals in our tests, it missed measured formation enthalpies by 0.08 eV per atom and volumes by 2% on average. Its competing phases and elements may have used any of our builds. Put on one zero, their energies agreed within 0.13 meV per atom in nine of ten, but about one magnetic run in fifty ended in another state."}, "notes": ["The hull is built from a list of measured and predicted phases of these elements, in the same method. Most of those were relaxed by a learned potential and then loosely by DFT, which in a few left the potential's cell as it was.", "In our tests the cohesive energies of 22 transition metals missed by 0.4 eV per atom on average, and a compound carries its elements' errors in proportion.", "The states at the Fermi level are averaged over about 0.1 eV.", "A label such as Mn1 counts that element's sites, in the structure's order.", "The formation energy is relative to antiferromagnetic δ-Mn (lower in r²SCAN than its usual form) and orthorhombic S₈.", "Our list of phases has no other structure of this formula, so none was compared.", "Without a U, r²SCAN can turn an insulating sulfide or selenide with moments into a metal, as r²SCAN did GaV₄S₈ in our tests, though most such metals had no gap in HSE06 either.", "r²SCAN can give a metal moments that are too large, or that the real one lacks, and can choose the wrong order.", "r²SCAN's large moments on Mn made several metals' volumes over 5% too large in our tests."], "structure": {"cell": {"a": 10.772, "c": 17.942}, "sites": [["Mn", "3a", 0, 0, 0], ["Mn", "6c", 0, 0, 0.1708], ["Mn", "6c", 0, 0, 0.3441], ["Mn", "18f", 0.3283, 0, 0], ["Mn", "18g", 0.3269, 0, 0.5], ["S", "18h", 0.1115, 0.8885, 0.252], ["S", "18h", 0.1142, 0.8858, 0.5863], ["S", "18h", 0.1101, 0.8899, 0.9148]], "relaxed_in": "r²SCAN", "before_relaxation": {"source": "a guess, made by putting other elements into another crystal's structure, and relaxing or resizing it with learned potentials", "space_group": "R-3m", "cell": {"a": 10.723, "c": 17.582}, "sites": [["Mn", "3a", 0, 0, 0], ["Mn", "6c", 0, 0, 0.1693], ["Mn", "6c", 0, 0, 0.3533], ["Mn", "18f", 0.3379, 0, 0], ["Mn", "18g", 0.325, 0, 0.5], ["S", "18h", 0.1083, 0.8917, 0.2536], ["S", "18h", 0.1104, 0.8896, 0.5795], ["S", "18h", 0.1122, 0.8878, 0.9142]]}}, "values": {"formation_energy_eV_per_atom": -1.05, "energy_above_hull_meV_per_atom": 41, "cohesive_energy_eV_per_atom": 4.14, "band_gap_eV": 0.0, "states_at_fermi_level_per_eV_per_atom": 0.41, "unenhanced_sommerfeld_coefficient_mJ_per_K2_per_mol_of_atoms": 0.98, "density_g_per_cm3": 4.18, "volume_Å3_per_atom": 17.17, "magnetic_order": "ferrimagnetic", "kind_of_order_is_decided_in_this_method": true, "net_moment_μB_per_formula_unit": 3.51, "dimensions_of_bonding": 3, "is_polar": false, "nearest_neighbours_Å": {"Mn–S": 2.47}, "neighbours": {"Mn1, Mn2, Mn4 and Mn5": "6 S at 2.50 to 2.59 Å and 2 Mn at 2.99 to 3.11 Å [MnS₆ octahedron, angles 88 to 97°]", "Mn3": "6 S (3 at 2.47 and 3 at 2.66 Å) [MnS₆ octahedron, angles 85 to 97°]", "S1 and S3": "6 Mn at 2.54 to 2.66 Å", "S2": "5 Mn (1 at 2.47, 2 at 2.50 and 2 at 2.52 Å)"}, "lowest_mixture_of_other_formulas": [{"formula": "MnS", "space_group": "F-43m", "share_of_atoms": 0.914, "formation_energy_eV_per_atom": -1.12, "structure_is_from": "the Materials Project"}, {"formula": "MnS2", "space_group": "P-3m1", "share_of_atoms": 0.086, "formation_energy_eV_per_atom": -0.782, "structure_is_by_analogy": true}], "energy_above_that_mixture_meV_per_atom": 41}, "notes_on_the_results": {"notes": ["DFT reaches this structure both by itself and after a learned potential has taken the relaxation's first steps. No distortion of lower symmetry was looked for, except any that an order of spins or orbitals brings, so the crystal may be unstable against one.", "Through its 6 S, each Mn shares faces with 1 to 2 Mn, edges with 5 to 6 Mn, and corners with 10 to 12 Mn (Mn–S–Mn 129 to 135°).", "The MnS in the mixture lies 45 meV per atom below its usual form, which is in space group Fm-3m (COD 9008675).", "The relaxed crystal is itself among the listed phases, one built by analogy.", "Its Fermi level lies about 0.4 eV below a gap of about 0.9 eV, with 2 holes between them for every 35 atoms."]}, "run_times": {"relaxation_and_ground_state": ["The learned potential PET-OMat, first guess at the structure, which DFT may not use (35 atoms): 8 s on 4 vCPUs (AMD EPYC).", "r²SCAN single point, 89 runs (spin-polarised): from 11 s (35 atoms, 3×3×3 k-mesh) to 84 s (35 atoms, 80 k-points, light settings) on 16 vCPUs, summing to 43 min.", "r²SCAN relaxation, 5 runs (35 atoms, spin-polarised): from 30 s (72 k-points, 3 steps) to 62 s (80 k-points, 8 steps) on 16 vCPUs (AMD EPYC), summing to 3.2 min.", "r²SCAN single point with band energies, 2 runs (35 atoms, 400 k-points, spin-polarised): 84 s (bands at 50 k-points) and 96 s (bands at 21 k-points) on 16 vCPUs (AMD EPYC).", "Together these used 13 vCPU-hours."]}}